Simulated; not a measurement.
{"formula": "Cu2ZnSnS4", "space_group": "I-42m", "property": "point defect", "of": {"defect": "Li on Zn's site"}, "method": {"name": "HSE06 supercell at one k-point, with the atoms held where r²SCAN left them after a search in PBEsol, and corrected for its size", "program": "VASP 6.6.1, with our DFT code for the band gap and the permittivities, our DFT code for the step to the valence-band top, and pydefect 0.10.1 for the correction", "known_error": "Only two deep acceptors' levels were checked, which were 0.06 and 0.13 eV deeper than measured. Any check of this hybrid's levels against measurement, here or in the notes, used r²SCAN's step from the supercell's highest filled level to the valence-band top. None was repeated with the hybrid's own step, which is used here. That step is calculated in our DFT code, and is taken to be the same in VASP."}, "notes": ["Only the nearest neighbours are listed, so longer bonds may be left out.", "The remaining notes are on the crystal's structure and ground state.", "r²SCAN puts Cu's and Ag's filled d levels too high, so such a compound's gap is typically 0.6 to 1.1 eV too narrow, and can close."], "caution": "Some of these results are doubtful; see the notes after them.", "values": {"host_band_gap_eV": 1.16, "stable_charges": [0, -1], "transition_levels": [{"charges": "0/-1", "above_valence_band_eV": null, "below_conduction_band_eV": null}]}, "structure": {"cell": {"a": 5.404, "c": 10.855}, "sites": [["Cu", "4d", 0, 0.5, 0.25], ["Zn", "2a", 0, 0, 0], ["Sn", "2b", 0, 0, 0.5], ["S", "8i", 0.2424, 0.2424, 0.1328]], "relaxed_in": "r²SCAN", "starting_structure": "a calculated one from the Materials Project"}, "ground_state": {"method": "r²SCAN", "program": "our DFT code", "energy_above_hull_meV_per_atom": 5, "magnetic_order": "none"}, "notes_on_the_results": {"notes": ["Charges from +1 to −1 were calculated, in a supercell of 48 atoms whose images lie 10.1 Å apart. There, at one mean-value k-point, away from Γ, VASP relaxed six defect structures with PBEsol, and then, with r²SCAN, the best at each charge that the defect held. A relaxation stops, often at its first step in the second functional, once it is predicted to gain under 4 meV more in the first or 8 meV in the second, and that gain is counted. One that runs out of steps may have up to 50 meV left. The size correction (after Kumagai and Oba) uses a static permittivity of 10.5 to 11.2 by axis, from our DFT code's perturbation theory with r²SCAN. That functional gives this crystal a direct gap of only 0.33 eV, so the permittivity is a rough one, from a coarse k-mesh that avoids the points of high symmetry.", "VASP then ran HSE06 on two of the defect's structures and on the perfect cell, with the atoms held. Those are the states that were stable in r²SCAN or might become so, and the hybrid hasn't tested any other charge. The valence-band top is the perfect cell's highest level, moved by HSE06's own step from its k-point to the true top, and the gap of 1.2 eV is HSE06's by our DFT code. These values leave out spin–orbit coupling, which hardly changes the ground state's gap. The step from the perfect cell's highest filled level to the valence-band top is 0.37 eV, by two HSE06 runs in our DFT code on r²SCAN's structures: the perfect supercell at its one k-point, and the crystal's own cell on a k-mesh. Having only one k-point shifts that level, usually downwards through the exact exchange, and counting the step from it cancels that error.", "A carrier is widely spread in the hybrid. In so small a cell its exchange with itself and the size correction then make its level too deep, so that isn't settled. In our tests such acceptors came out 0.15 to 0.35 eV deeper than measured.", "As the Fermi level rises through the gap, the defect's charge goes from 0 to −1. (0/−1) isn't settled, and came out 0.03 eV above the valence-band top and 1.13 eV below the conduction-band bottom. No positive state was found to be stable in the gap.", "Counting from the valence-band top, the study from r²SCAN's energies, in the same gap, has (0/−1) not settled.", "At a charge of −1, it has 4 S at 2.40 Å, where Zn had 4 S at 2.35 Å. At a charge of 0, with one unpaired electron and 80% of the atoms' spin on four Cu and four S, it has 4 S at 2.40 Å, where Zn had 4 S at 2.35 Å.", "At a charge of 0 a carrier has a wide orbital, which in so small a cell gains up to 0.14 eV too much by exchange with itself, so it may be bound that much less.", "Another form of this crystal is 3 meV per atom lower, so this one may be unstable to a distortion that this supercell can't hold."]}, "run_times": {"this_property": ["Our DFT code, HSE06 single point with band energies (8 atoms, 5×5×5 k-mesh, bands at 1 k-point): 46 s on 16 vCPUs (AMD EPYC).", "Our DFT code, r²SCAN single point with band energies (8 atoms, 147 k-points, bands at 4 k-points): 7 s on 4 vCPUs (AMD EPYC).", "Our DFT code, r²SCAN DFPT permittivity and Born charges with their ground state (8 atoms, 75 k-points): 5.6 min on 4 vCPUs (AMD EPYC).", "Our DFT code, r²SCAN DFPT Γ-point phonons with their ground state (8 atoms, 75 k-points): 5.6 min on 16 vCPUs (AMD EPYC).", "pydefect, finite-size charge corrections, 12 runs: 2 to 3 s each on 4 vCPUs, summing to 25 s.", "Our DFT code, HSE06 single point of the perfect supercell for the step to the valence-band top (48 atoms, 1 k-point): 23 s on 16 vCPUs (Intel Xeon).", "Our DFT code, HSE06 single point with band edges for the step to the valence-band top (8 atoms, 125 k-points): 22 s on 16 vCPUs (Intel Xeon).", "Its runs, timed or not, include those on the perfect crystal, and the semilocal search for the defect's structures."]}}